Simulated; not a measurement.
{"formula": "SrEuCd2Pb2", "space_group": "P3m1", "property": "magnetic ground state among collinear orders", "method": {"name": "r²SCAN", "program": "dft", "known_error": "On compounds whose moments are Eu's in our tests, it told rightly whether a magnet has a net moment or is an antiferromagnet in 40 of 65, gave a net moment to 25 of the 51 antiferromagnets, and gave moments to all 6 that have no magnetic order. Its competing phases and elements may have used any of our builds. Put on one zero, their energies agreed within 0.13 meV per atom in nine of ten, but about one magnetic run in fifty ended in another state."}, "notes": ["The moments are spins alone, and a site's is that within a sphere whose radius is about 0.4 of its atom's shortest bond.", "The values with spin–orbit coupling rest on a further run, with no atom moved and the spins started along c. All the others leave it out.", "r²SCAN puts Eu's filled 4f levels too high, which narrows the gap of a compound of divalent Eu or closes it, and its volume can be 5% too small.", "r²SCAN can choose the wrong magnetic order in a metal."], "caution": "Some of these results are doubtful; see the notes after them.", "structure": {"cell": {"a": 5.036, "c": 8.145}, "sites": [["Sr", "1a", 0, 0, 0], ["Eu", "1a", 0, 0, 0.5004], ["Cd", "1b", "1/3", "2/3", 0.2066], ["Cd", "1c", "2/3", "1/3", 0.6969], ["Pb", "1b", "1/3", "2/3", 0.7894], ["Pb", "1c", "2/3", "1/3", 0.2977]], "relaxed_in": "r²SCAN", "starting_structure": "a calculated one from the Open Quantum Materials Database"}, "values": {"magnetic_order": "antiferromagnetic", "kind_of_order_is_decided_in_this_method": false, "net_moment_μB_per_formula_unit": 0.0, "site_moments_μB": {"Eu": [6.93, -6.93]}, "with_spin_orbit": {"sizes_of_spin_moments_μB": {"Eu": 6.9}}, "without_it_on_the_same_k_points": {"sizes_of_spin_moments_μB": {"Eu": 6.93}}, "list_of_orders": [{"order": "the ground state's order (spins opposed in none of the Eu–Eu pairs at 5.04 Å and all at 8.15 Å)", "energy_meV_per_magnetic_atom": -2.2}, {"order": "spins opposed in 2/3 of the Eu–Eu pairs at 5.04 Å and none at 8.15 Å", "energy_meV_per_magnetic_atom": -0.8}, {"order": "parallel spins", "energy_meV_per_magnetic_atom": 0}, {"order": "spins opposed in 2/3 of the Eu–Eu pairs at 5.04 Å and all at 8.15 Å", "energy_meV_per_magnetic_atom": 1.9}]}, "ground_state": {"method": "r²SCAN", "program": "dft", "energy_above_hull_meV_per_atom": 2}, "notes_on_the_results": {"notes": ["By their coarse meshes of k-points, the list's energies can be several meV off.", "The magnetic order is undecided, since the lowest states are too close to rank with confidence. One of them has a net moment of 7.0 μB per formula unit, and the values are for another. Spins are parallel out to 5.04 Å, and opposed in all of the Eu–Eu pairs at 8.15 Å and in none at 8.72 Å. The spins form alternating (001) layers, 8.1 Å apart.", "This is the lowest state found from four collinear starts. The list's distances and energies, per Eu, are from rougher runs with fewer k-points, on the structure relaxed from parallel spins. With the full k-points, and relaxed only where that promised a gain, this state lies 2.2 meV per Eu below parallel spins. Relaxing this order promised next to no gain, so its structure is the one to which the parallel start relaxed.", "Spin–orbit coupling takes the ground state's density of states at the Fermi level from 0.11 to 0.15 per eV per atom."]}}